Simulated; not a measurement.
{"formula": "K2NiPd2O6", "space_group": "C2/m", "property": "effective masses", "method": {"name": "r²SCAN+U without spin–orbit coupling or phonons, as the bare bands' conductivity masses, averaged over each edge's carriers at 300 K", "program": "The DFT code and BoltzTraP2 26.3.1"}, "notes": ["A carrier's mass is the harmonic mean over directions.", "The distance to the next band is the least at one k-point, among the states within 0.1 eV of the edge.", "The moments are held in their order, which a real crystal may have lost at 300 K. Another order, even of nearly the same energy, can halve or double a heavy mass.", "Values are capped at 50 mₑ. A heavier mass is only rough, and the interpolation's noise can make it far too light.", "These masses can depend strongly on the U, and with the same U two codes differed by a quarter in one of our tests. Real carriers in such a crystal may hop as small polarons, which are left out.", "The remaining notes are on the crystal's structure and ground state.", "In our tests on oxides of divalent Mn or Ni, the gap in r²SCAN with a U was mostly too narrow, by up to 1.8 eV.", "r²SCAN+U can choose the wrong magnetic order, or give one to a crystal that really has none."], "caution": "Some of these results are doubtful; see the notes after them.", "structure": {"cell": {"a": 5.293, "b": 9.204, "c": 6.286, "beta": 105.52}, "sites": [["K", "4g", 0, 0.1638, 0], ["Ni", "2c", 0, 0, 0.5], ["Pd", "4h", 0, 0.334, 0.5], ["O", "4i", 0.2874, 0, 0.3305], ["O", "8j", 0.2238, 0.1711, 0.6684]], "relaxed_in": "r²SCAN+U (U = 2.4 eV on Ni)", "starting_structure": "a guess, made by putting other elements into another crystal's structure, and relaxing or resizing it with learned potentials"}, "values": {"electron_mass_mₑ": 2.3, "electron_masses_by_direction_mₑ": {"at 17° from [10−1]": 1.4, "along b": 2.1, "at 7° from [101]": 7.9}, "electron_density_of_states_mass_mₑ": 4.4, "effective_density_of_conduction_states_at_300_K_per_cm3": 2.4e+20, "distance_to_the_next_conduction_band_of_its_spin_eV": 0.07, "hole_mass_mₑ": 19, "hole_masses_by_direction_mₑ": {"at 7° from a": 12, "along b": 18, "at 7° from the normal to the ab plane": "over 50"}, "hole_density_of_states_mass_mₑ": 17, "effective_density_of_valence_states_at_300_K_per_cm3": 1.7e+21, "distance_to_the_next_valence_band_of_its_spin_eV": 0.0}, "ground_state": {"method": "r²SCAN+U", "program": "dft", "energy_above_hull_meV_per_atom": 0, "magnetic_order": "antiferromagnetic"}, "notes_on_the_results": {"notes": ["Holes: 11.9 mₑ at 7° from a, 17.7 along b and 56 at 7° from the normal to the ab plane, with a harmonic mean of 19.0. Their density-of-states mass, with all bands and valleys, is 16.7 mₑ. At the edge's own wavevector, the next band of its spin lies 0.15 eV lower. Among the states within 0.1 eV of the edge, that vertical distance falls to zero.", "The gap of these bands, 1.64 eV, is well under HSE06's, 2.82, but HSE06 can overstate the gaps of such compounds, so either may be the nearer.", "The magnetic cell is twice as large as the crystal's primitive cell. That folds the bands, so the next band can be the same one, brought from another wavevector."], "on_the_method": {"known_error": "We have no test on magnets or on bands as narrow as its holes', whose masses depend strongly on the functional and the U, and whose real carriers often hop as small polarons."}}, "run_times": {"this_property": ["r²SCAN+U single point with band energies, 6 runs (22 atoms, 120 k-points, spin-polarised): from 27 s (bands at 1 k-point) to 2.0 min (bands at 286 k-points) on 16 vCPUs, summing to 6.3 min.", "BoltzTraP2, band interpolation and Boltzmann transport (22 atoms, 16 bands, 625 irreducible k-points): 9 s on 4 vCPUs (AMD EPYC).", "Together these used 1.7 vCPU-hours."]}}